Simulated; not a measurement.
{"formula": "CaO", "space_group": "Pm-3m", "property": "relaxed structure and formation energy", "method": {"name": "r²SCAN", "program": "dft", "known_error": "On oxides and halides in our tests, it missed measured formation enthalpies by 0.07 eV per atom and volumes by 1% on average. Its competing phases and elements may have used one too. Put on one zero, their energies agreed within 0.13 meV per atom in nine of ten, but about one magnetic run in fifty ended in another state."}, "notes": ["A learned potential took the relaxation's first steps, and DFT finished it. No distortion of lower symmetry was looked for, except any that an order of spins or orbitals brings, so the crystal may be unstable against one.", "The hull is built from a list of measured and predicted phases of these elements, in the same method. Most of those were relaxed by a learned potential and then loosely by DFT, which in a few left the potential's cell as it was.", "The formation energy is relative to fcc Ca and O₂ molecules.", "The gap in r²SCAN is typically 20 to 30% too narrow, by our tests."], "caution": "Some of these results are doubtful; see the notes after them.", "structure": {"cell": {"a": 2.903}, "sites": [["Ca", "1a", 0, 0, 0], ["O", "1b", 0.5, 0.5, 0.5]], "relaxed_in": "r²SCAN", "before_relaxation": {"source": "a calculated one from the Materials Cloud three-dimensional crystals database, as copied in the data set Massive Atomic Diversity", "space_group": "Pm-3m", "cell": {"a": 2.888}, "sites": [["Ca", "1a", 0, 0, 0], ["O", "1b", 0.5, 0.5, 0.5]]}}, "values": {"formation_energy_eV_per_atom": -2.742, "energy_above_hull_meV_per_atom": 477, "cohesive_energy_eV_per_atom": 5.2, "band_gap_eV": 3.28, "gap_is_direct": false, "least_direct_gap_eV": 3.58, "density_g_per_cm3": 3.81, "volume_Å3_per_atom": 12.23, "magnetic_order": "none", "dimensions_of_bonding": 3, "is_polar": false, "nearest_neighbours_Å": {"Ca–O": 2.51}, "neighbours": {"Ca": "8 O at 2.51 Å [CaO₈ cube]", "O": "8 Ca at 2.51 Å"}, "shortest_distances_of_other_pairs_Å": {"Ca–Ca": 2.9}, "lowest_mixture_of_other_formulas": [{"formula": "Ca3O2(O2)", "space_group": "Pnma", "share_of_atoms": 0.875, "formation_energy_eV_per_atom": -2.575, "structure_is_by_analogy": true}, {"formula": "Ca", "share_of_atoms": 0.125}], "energy_above_that_mixture_meV_per_atom": -489}, "measured": ["Measured on CaO (Fm-3m): band gap 6.9 eV (direct, optical).", "Measured on CaO (Fm-3m): band gap 7.0 eV.", "Measured on CaO (Fm-3m): cohesive energy 253.9 kcal/mol, or 5.505 eV per atom (atomization energy per formula unit).", "Measured on CaO (Fm-3m): cohesive energy 1062 kJ/mol (standard enthalpy of atomization).", "Measured on CaO (Fm-3m): cohesive energy 1062.5 kJ/mol (298.15 K, enthalpy of atomisation at 298 K).", "Measured on CaO (lime, periclase group, Fm-3m): density 3.345 g/cm³.", "Measured on CaO (lime, cubic, Fm-3m): density 3.3 g/cm³.", "Measured on CaO (Fm-3m): density 3.35 g/cm³ (theoretical density).", "Measured on CaO (cubic, Fm-3m): formation enthalpy -635.1 kJ/mol (298 K).", "Measured on CaO (cubic, Fm-3m): formation enthalpy -3.29 eV/atom (298 K).", "Measured on CaO (cubic, Fm-3m): formation enthalpy -634.9 kJ/mol (298 K).", "Measured on CaO (Fm-3m): optical gap 6.9 eV (at an unstated temperature).", "Measured on CaO (NaCl structure, Fm-3m): smallest direct gap 6.88 eV (2 K, at X).", "Measured on CaO (phase not stated): smallest direct gap 6.93 eV (85 K, from exciton states).", "Measured on CaO (Fm-3m): volume 13.94 Å³/atom (298 K, diffraction).", "Measured on CaO (Fm-3m): volume 13.97 Å³/atom (293 K, diffraction).", "Measured on CaO (Fm-3m): volume 13.92 Å³/atom (298 K, diffraction)."], "notes_on_the_results": {"notes": ["In a separate calculation of its elastic constants at 0 K, a strain lowered the structure's energy, so it came out mechanically unstable. These values are for it undistorted.", "The crystal lies 477 meV per atom above another structure of this formula, a measured one (COD 9006712) in space group Fm-3m. That structure has a formation energy of −3.219 eV per atom and 13.8 Å³ per atom, and is listed with 2 atoms in its primitive cell. On its own mesh of k-points, that structure's gap is 4.2 eV in r²SCAN.", "No moments survive from a start with parallel spins.", "The band gap is indirect, from M to Γ. The least direct gap lies at Γ."]}, "run_times": {"relaxation_and_ground_state": ["r²SCAN single point, 2 runs (2 atoms): 4 s (500 k-points, spin-polarised) and 4 s (1,458 k-points) on 4 vCPUs (AMD EPYC).", "r²SCAN relaxation (2 atoms, 500 k-points, 5 steps): 4 s on 4 vCPUs (AMD EPYC).", "r²SCAN single point with band energies, 2 runs (2 atoms, 500 k-points): 3 s (bands at 6 k-points) and 4 s (bands at 86 k-points) on 4 vCPUs (AMD EPYC).", "Together these used 76 vCPU-seconds."]}}